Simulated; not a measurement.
{"formula": "K2Co(HPO3)2·2H2O", "space_group": "C2/m", "property": "Bader charges", "method": {"name": "r²SCAN+U (U = 2.3 eV on Co), with Bader's analysis of the density", "program": "our DFT code", "known_error": "In our tests on over 100 crystals, our DFT code's and VASP's mean charges of an element differed by 0.01 e in the median, and by about 0.3 e at most, in perchlorates, where our DFT code's match a calculation with all the electrons."}, "notes": ["Sites are numbered by element in the order of the structure's list, and are given only where an element's atoms differ by 0.05 e or more.", "A Bader charge is not an oxidation state: in a salt it's usually smaller, and in an alloy it also counts how the atoms share the space.", "Our own script averages the atoms' charges, and gives any maximum of the density on a bond between two like atoms of a non-metal or metalloid to those atoms.", "The remaining notes are on the crystal's structure and ground state.", "In our tests on oxides, the gap in r²SCAN with a U missed measured ones by 0.5 eV on average, and was about as often too wide as too narrow.", "r²SCAN+U can choose the wrong magnetic order, or give one to a crystal that really has none."], "caution": "The crystal's structure or ground state is in some doubt; see the notes after the results.", "values": {"mean_charges_e": {"K": 0.88, "Co": 1.48, "H": 0.21, "P": 3.67, "O": -1.48}, "charges_of_unlike_sites_e": {"H1": -0.62, "H2": 0.62, "O1": -1.24, "O2": -1.56, "O3": -1.55}, "mean_basin_volumes_Å3": {"K": 19.6, "Co": 9.3, "H": 5.1, "P": 3.7, "O": 16.7}}, "structure": {"cell": {"a": 12.585, "b": 5.318, "c": 7.32, "beta": 115.88}, "sites": [["K", "4i", 0.3373, 0, 0.2134], ["Co", "2a", 0, 0, 0], ["H", "4i", 0.2301, 0, 0.6134], ["H", "8j", 0.0316, 0.1485, 0.3513], ["P", "4i", 0.3505, 0, 0.757], ["O", "4i", 0.0151, 0, 0.7157], ["O", "4i", 0.4223, 0, 0.6343], ["O", "8j", 0.1349, 0.2636, 0.1159]], "relaxed_in": "r²SCAN+U (U = 2.3 eV on Co)", "starting_structure": "a measured one from the Crystallography Open Database"}, "ground_state": {"method": "r²SCAN+U", "program": "our DFT code", "energy_above_hull_meV_per_atom": 45, "magnetic_order": "antiferromagnetic"}, "notes_on_the_results": {"notes": ["The remaining notes are on the crystal's structure and ground state.", "The lowest calculated mixture of competing phases rests on the fitted energy of Co, with which that metal's compounds are usually off by 0.1 eV for each of its atoms, and seldom by over 0.3. Alloys and other metal-rich compounds of Co are left out in r²SCAN+U, and one of them might lower the mixture."]}, "run_times": {"this_property": ["Our DFT code, r²SCAN+U single point with Bader charges (38 atoms, 96 k-points, spin-polarised): 56 s on 16 vCPUs (AMD EPYC)."]}}